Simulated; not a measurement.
{"material": "amorphous Si₁O₁.₄₅N₀.₃₆ on monolayer MoS₂", "family": "amorphous insulators on monolayer channels", "design": {"channel": "MoS2", "host": "Si", "guest": "Si", "share": 0.3, "nitrogen": 0.2}, "what": "band alignment of amorphous Si₁O₁.₄₅N₀.₃₆ and monolayer MoS₂, as the mean of 16 stacks", "method": "A stack is periodic, with one perfect trigonal prismatic sheet of 12 formula units between the two faces of a film of the insulator. The film was melted and quenched alone by the learned potential PET-MAD, with every mass set to 25 u, and four hydrogens on each face, which extra anions balance (two H₂O in an oxide). Restraints kept it within 21 Å, the anions apart, and each hydrogen on an anion near its face. That potential, with D3's dispersion, laid the sheet on the film and set the stack's height. Then r²SCAN+rVV10 relaxed its atoms for up to about eight steps at Γ, and r²SCAN at one other k-point lined up the sheet and the film's middle by the potentials at their atoms. The insulator's edges are medians over 6 cells of the glass alone, which PET-MAD quenched and r²SCAN relaxed. They are from PBE0 with 1/ε∞ of exact exchange, in one snapshot of PET-MAD's zero-point and 300 K vibrations. The sheet is cut from the 2H crystal, as r²SCAN+rVV10 relaxes that. Its edges are the free sheet's in HSE06, each moved as spin–orbit coupling moves r²SCAN's. The code is our DFT code, but for the crystal, the spin–orbit shifts and the glass's ε∞, which are VASP's. The optical permittivity is from r²SCAN in VASP.", "check_against_measurements": {"summary": "This method failed its check, against 20 barriers for holes by photoemission on MoS₂ and WS₂ of one or more layers. A change of insulator was 1.31 eV off (root mean square), where 0.5 was allowed and predicting no change gives 1.28. The values were 1.0 eV off, and the worst, one each of TiO₂ and ZnO, 2.5 eV. Three changes of channel on silica were 0.95 eV off, against 0.57. Six conduction edges by internal photoemission were from 0.4 eV too low to 1.4 eV too high. These figures are from before hydrogen was tethered to the anions in the melt. The channel's gap, which the barrier for electrons subtracts, is unchecked, as are the density, the permittivity and the bonds.", "properties": {}}, "caveats": ["The barriers rest on the dipoles of the film's faces, which the potential and the assumed amount of hydrogen set, and the standard errors leave that out. The potential feels no long-range field, and nothing keeps a film unpolarised. So a stack's barriers are for the film's middle, between faces whose own can differ by 2 eV. An insulator that is grown on a sheet may meet it quite differently, and its screening of the sheet's gap isn't included.", "A stack has a gap if r²SCAN gives it over 0.3 eV at its one k-point. The others are averaged in, and the mean is unsound if they are the majority.", "By our own rule, a cell is partly crystallised if its cations' strongest Bragg peak is over half a perfect crystal's. Glassy ones have 0.15 to 0.4 of it, and some lie between.", "The hybrid's gaps of these glasses can miss those of real films by about 2 eV either way. Silica's is 9.9 eV against a measured 8.9 (Afanas'ev and Stesmans, 2000).", "The quick quench leaves defects in some films, such as molecules of water, or silicon with under four anions."], "against_photoemission": "This very pair wasn't compared. In the check's SiO₂ on monolayer MoS₂, the insulator's conduction edge over the channel's valence edge is 1.41 eV above one group's measured value. In the check's SiO₂ on multilayer MoS₂, the insulator's conduction edge over the channel's valence edge is 0.97 eV above one group's measured value. Nitrogen moves the valence edge, and this design may miss by another amount.", "percent_of_stacks_with_a_gap": 75.0, "channel_gap_ev": 2.088, "values": {"electron_barrier_ev": 2.884, "hole_barrier_ev": 2.424, "insulator_gap_ev": 7.396, "density_g_cm3": 2.407, "optical_permittivity": 2.474}, "standard_errors_of_sampling": {"electron_barrier_ev": 0.229, "hole_barrier_ev": 0.214, "insulator_gap_ev": 0.195, "density_g_cm3": 0.061, "optical_permittivity": 0.042}, "standard_deviation_between_stacks_ev": 0.762, "with_the_glass_edges_from": {"r2scan": {"electron_barrier_ev": 2.204, "hole_barrier_ev": 0.518}, "hse06": {"electron_barrier_ev": 2.479, "hole_barrier_ev": 1.258}, "dielectric_dependent_pbe0_at_rest": {"electron_barrier_ev": 3.34, "hole_barrier_ev": 2.587}}, "partly_crystallised_but_counted_with_the_rest": {"stacks": "0 of 16", "cells_of_the_glass": "0 of 6"}, "estimate_for_four_sheets": {"how": "No such stack was calculated. Four free sheets' edges are placed by the potentials at their outermost sheet's atoms, in the monolayer's line-up. They are from a 6×6 k-mesh, which can widen the gap by about 0.1 eV.", "electron_barrier_ev": 2.892, "hole_barrier_ev": 2.964, "channel_gap_ev": 1.541}, "definitions": "The barrier for holes is the channel's valence edge less the insulator's, and that for electrons is the insulator's conduction edge less the channel's. By our own rule, the glass's valence edge passes over one filled level for every 20 anions, which in oxides usually puts it 0.2 to 0.7 eV under the highest, and with nitrogen can put it further. Its conduction edge passes over up to as many empty levels that are spread over fewer than ten atoms.", "run_times": ["r²SCAN and HSE06 on the channel in our DFT code, 2 runs (3 to 12 atoms): 8 to 30 s each on 16 vCPUs (AMD EPYC, Intel Xeon).", "melt, quench and vibrations of the glass with PET-MAD, 6 runs (121 atoms): 1,526 to 1,768 s each on 4 vCPUs (Intel Xeon).", "r²SCAN relaxation of the glass in our DFT code, 6 runs (121 atoms): 119 to 493 s each on 16 vCPUs (AMD EPYC, Intel Xeon).", "levels of the glass in our DFT code, once with HSE06 and twice with dielectric-dependent PBE0, 6 runs (121 atoms): 172 to 542 s each on 16 vCPUs (AMD EPYC, Intel Xeon).", "melt and quench of the film with PET-MAD, 16 runs (144 atoms): 1,155 to 2,619 s each on 4 vCPUs (AMD EPYC, Intel Xeon).", "relaxation of the sheet on the film with PET-MAD and D3, 16 runs (180 atoms): 398 to 888 s each on 4 vCPUs (AMD EPYC).", "r²SCAN+rVV10 relaxation of the stack in our DFT code, 16 runs (180 atoms): 59 to 148 s each on 16 vCPUs (AMD EPYC, Intel Xeon)."]}